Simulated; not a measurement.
{"material": "amorphous GeO₂ on InP", "family": "amorphous insulators on silicon, germanium and other cubic channels", "design": {"channel": "InP", "host": "Ge", "guest": null, "share": 0.2, "nitrogen": 0}, "what": "one periodic stack of amorphous GeO₂ and InP(001), with two interfaces", "formula": "In48Ge53O118P40", "method": "A stack is periodic, with two abrupt interfaces on InP(001), and has no native oxide, interlayer, hydrogen or fixed charge. Both of the channel's faces end in In. The insulator has just enough extra anions to take the electrons of the faces' cut bonds. The insulator was melted and quenched between the faces by the learned potential PET-MAD, with every mass set to 25 u, under restraints that keep the channel whole, its back bonds free of anions, the anions apart and the film unpolarised. Then r²SCAN relaxed it for up to about eight steps at one k-point, with the channel's inner planes held, and lined up the two sides by the potentials at their atoms. The insulator's edges are medians over 6 cells of the glass alone, which PET-MAD quenched and r²SCAN relaxed. They are from PBE0 with 1/ε∞ of exact exchange, in one snapshot of PET-MAD's zero-point and 300 K vibrations. The channel's edges are HSE06's at r²SCAN's lattice, with the valence edge raised as spin–orbit coupling raises r²SCAN's. The code is our DFT code, but for the channel's lattice and spin–orbit shift and the glass's ε∞, which are VASP's.", "check_against_measurements": {"summary": "This method failed its check, against internal photoemission from one group on 12 channels and photoemission from seven groups on silicon. Between channels, a change in the insulator's conduction edge over the channel's valence edge was 0.68 eV off (root mean square), where 0.5 was allowed and predicting no change gives 0.70. A change of insulator was 0.69 eV off for electrons, against 0.64, and 0.87 for holes, against 0.92. Without silica, both were about twice as far off as predicting no change. Against internal photoemission, the conduction edges of insulators other than silica lay 0.5 eV too low on silicon, on average, and 0.5 eV too high on germanium. Barriers for holes were 0.7 eV too high on average, and Al₂O₃'s and HfO₂'s on silicon 0.9 to 2.3 eV too high. Nine of the alloy channels weren't compared, SiGe among them. The channel's gap, which the barrier for electrons subtracts, is unchecked, as are the density, the permittivity and the bonds.", "properties": {}}, "caveats": ["The potential feels no long-range field, and it sets where the ions near the interface end up, and so the interface's dipole. Melting eight pairs again in r²SCAN moved their mean barriers by up to 0.7 eV, and the standard errors leave that out.", "A stack has a gap if r²SCAN gives it over 0.3 eV at its one k-point. The others are averaged in, and the mean is unsound if they are the majority.", "By our own rule, a cell is partly crystallised if its cations' strongest Bragg peak is over half a perfect crystal's. Glassy ones have 0.15 to 0.4 of it, and some lie between.", "The hybrid's gaps of these glasses can miss those of real films by about 2 eV either way. Silica's is 9.9 eV against a measured 8.9 (Afanas'ev and Stesmans, 2000)."], "this_stack": {"electron_barrier_ev": 1.702, "hole_barrier_ev": 3.614, "r2scan_gap_at_one_k_point_ev": 1.754}, "mean_of_all_stacks": {"electron_barrier_ev": 1.471, "hole_barrier_ev": 3.845, "percent_with_a_gap": 70.0}, "partly_crystallised": false, "strongest_bragg_peak_of_the_cations": 0.247, "mean_atom_of_the_channel_faces": {"bonds_to_insulator_anions": 2.625, "bonds_to_insulator_cations": 0.125, "bonds_along_the_face": 0.0, "share_with_under_four_bonds": 0.0}, "largest_force_left_ev_angstrom": 0.291, "quench_ps": 13.8, "structure_from_learned_potential": {"lattice_angstrom": [[11.81, 0.0, 0.0], [0.0, 11.81, 0.0], [0.0, 0.0, 36.053]], "sites_fractional": [["In", 0.0244, 0.0078, 0.4066], ["In", 0.2682, 0.2568, 0.4087], ["In", 0.9811, 0.4584, 0.4104], ["In", 0.3089, 0.7551, 0.4316], ["In", 0.5177, 0.9921, 0.4067], ["In", 0.7521, 0.2572, 0.4082], ["In", 0.4779, 0.5056, 0.4072], ["In", 0.7817, 0.7743, 0.4076], ["P", 0.1313, 0.373, 0.3677], ["P", 0.3883, 0.1251, 0.3695], ["P", 0.1468, 0.8661, 0.3739], ["P", 0.3747, 0.6481, 0.3688], ["P", 0.6177, 0.3794, 0.3692], ["P", 0.8793, 0.1256, 0.3697], ["P", 0.6392, 0.8744, 0.3649], ["P", 0.8879, 0.6224, 0.3721], ["In", 0.0024, 0.2509, 0.3276], ["In", 0.2503, 0.9989, 0.3298], ["In", 0.0119, 0.7557, 0.3305], ["In", 0.2526, 0.5089, 0.3292], ["In", 0.5026, 0.2524, 0.3268], ["In", 0.7573, 0.0069, 0.3265], ["In", 0.5056, 0.7533, 0.3265], ["In", 0.752, 0.505, 0.3295], ["P", 0.125, 0.125, 0.2866], ["P", 0.375, 0.375, 0.2866], ["P", 0.125, 0.625, 0.2866], ["P", 0.375, 0.875, 0.2866], ["P", 0.625, 0.125, 0.2866], ["P", 0.875, 0.375, 0.2866], ["P", 0.625, 0.625, 0.2866], ["P", 0.875, 0.875, 0.2866], ["In", 0.0, 0.0, 0.2457], ["In", 0.25, 0.25, 0.2457], ["In", 0.0, 0.5, 0.2457], ["In", 0.25, 0.75, 0.2457], ["In", 0.5, 0.0, 0.2457], ["In", 0.75, 0.25, 0.2457], ["In", 0.5, 0.5, 0.2457], ["In", 0.75, 0.75, 0.2457], ["P", 0.125, 0.375, 0.2047], ["P", 0.375, 0.125, 0.2047], ["P", 0.125, 0.875, 0.2047], ["P", 0.375, 0.625, 0.2047], ["P", 0.625, 0.375, 0.2047], ["P", 0.875, 0.125, 0.2047], ["P", 0.625, 0.875, 0.2047], ["P", 0.875, 0.625, 0.2047], ["In", 0.0, 0.25, 0.1638], ["In", 0.25, 0.0, 0.1638], ["In", 0.0, 0.75, 0.1638], ["In", 0.25, 0.5, 0.1638], ["In", 0.5, 0.25, 0.1638], ["In", 0.75, 0.0, 0.1638], ["In", 0.5, 0.75, 0.1638], ["In", 0.75, 0.5, 0.1638], ["P", 0.125, 0.125, 0.1228], ["P", 0.375, 0.375, 0.1228], ["P", 0.125, 0.625, 0.1228], ["P", 0.375, 0.875, 0.1228], ["P", 0.625, 0.125, 0.1228], ["P", 0.875, 0.375, 0.1228], ["P", 0.625, 0.625, 0.1228], ["P", 0.875, 0.875, 0.1228], ["In", 0.0039, 0.9948, 0.0798], ["In", 0.2568, 0.2429, 0.0836], ["In", 0.0016, 0.4968, 0.0828], ["In", 0.2547, 0.7467, 0.082], ["In", 0.5022, 0.9969, 0.0815], ["In", 0.7501, 0.2503, 0.0813], ["In", 0.5043, 0.5008, 0.0817], ["In", 0.7594, 0.7401, 0.0813], ["P", 0.1323, 0.37, 0.0451], ["P", 0.3797, 0.1253, 0.0402], ["P", 0.1386, 0.8709, 0.0381], ["P", 0.3892, 0.6345, 0.0415], ["P", 0.6326, 0.3801, 0.0391], ["P", 0.8801, 0.1281, 0.0397], ["P", 0.6278, 0.8644, 0.0443], ["P", 0.8865, 0.6168, 0.0389], ["In", 0.0353, 0.232, 0.002], ["In", 0.2757, 0.988, 0.9964], ["In", 0.0243, 0.737, 0.9981], ["In", 0.2599, 0.5038, 0.0092], ["In", 0.4784, 0.2779, 0.0024], ["In", 0.7471, 0.9955, 0.0058], ["In", 0.5296, 0.7473, 0.9942], ["In", 0.7871, 0.4723, 0.9967], ["Ge", 0.2416, 0.7595, 0.5929], ["O", 0.0172, 0.509, 0.9153], ["O", 0.0107, 0.4063, 0.5376], ["O", 0.7914, 0.7137, 0.6852], ["O", 0.5271, 0.599, 0.9667], ["O", 0.5523, 0.6962, 0.657], ["Ge", 0.83, 0.791, 0.9497], ["O", 0.6346, 0.9036, 0.8539], ["Ge", 0.7176, 0.6448, 0.8332], ["O", 0.1654, 0.8197, 0.6293], ["O", 0.1543, 0.1316, 0.4267], ["O", 0.213, 0.5359, 0.677], ["O", 0.6338, 0.1382, 0.8053], ["O", 0.8353, 0.7293, 0.8452], ["O", 0.9886, 0.7997, 0.5043], ["O", 0.6014, 0.7101, 0.812], ["O", 0.0268, 0.844, 0.8611], ["O", 0.7858, 0.3215, 0.8099], ["O", 0.6412, 0.2702, 0.4601], ["O", 0.6655, 0.6745, 0.8863], ["O", 0.5463, 0.4909, 0.9074], ["O", 0.2662, 0.8946, 0.8764], ["O", 0.0877, 0.4427, 0.4611], ["Ge", 0.1433, 0.8249, 0.8898], ["Ge", 0.16, 0.1218, 0.4757], ["Ge", 0.7165, 0.4422, 0.794], ["O", 0.1145, 0.894, 0.9334], ["Ge", 0.4664, 0.9064, 0.5738], ["O", 0.2917, 0.1862, 0.6266], ["Ge", 0.6935, 0.6422, 0.6576], ["Ge", 0.6947, 0.0531, 0.7703], ["Ge", 0.0156, 0.2583, 0.5411], ["O", 0.2514, 0.9076, 0.7318], ["O", 0.8402, 0.0626, 0.7788], ["Ge", 0.9369, 0.9174, 0.4813], ["O", 0.5447, 0.0626, 0.9063], ["O", 0.8653, 0.8789, 0.9873], ["Ge", 0.3802, 0.9781, 0.489], ["O", 0.2278, 0.8124, 0.479], ["O", 0.0482, 0.6453, 0.8123], ["O", 0.4471, 0.4968, 0.7866], ["O", 0.8404, 0.8243, 0.5822], ["O", 0.4327, 0.8892, 0.8069], ["O", 0.4223, 0.8896, 0.9813], ["O", 0.2074, 0.0028, 0.8014], ["Ge", 0.6365, 0.5843, 0.9335], ["O", 0.6544, 0.0661, 0.4363], ["Ge", 0.5148, 0.0647, 0.7132], ["Ge", 0.6078, 0.1293, 0.477], ["Ge", 0.8213, 0.8592, 0.6788], ["Ge", 0.0438, 0.7664, 0.6495], ["O", 0.6061, 0.8618, 0.5787], ["Ge", 0.3396, 0.3237, 0.5079], ["O", 0.9828, 0.6634, 0.6198], ["O", 0.1492, 0.6054, 0.976], ["O", 0.1731, 0.806, 0.5534], ["Ge", 0.3465, 0.4285, 0.8138], ["O", 0.0456, 0.0193, 0.7407], ["Ge", 0.3074, 0.1019, 0.8933], ["O", 0.4565, 0.5527, 0.7147], ["O", 0.2416, 0.6136, 0.5983], ["O", 0.2015, 0.6154, 0.435], ["O", 0.3307, 0.2465, 0.9068], ["O", 0.6548, 0.094, 0.7254], ["O", 0.7407, 0.6272, 0.6124], ["O", 0.661, 0.6479, 0.5123], ["O", 0.8718, 0.5973, 0.553], ["O", 0.3464, 0.033, 0.9374], ["O", 0.7515, 0.4949, 0.9427], ["O", 0.8094, 0.1291, 0.8606], ["O", 0.3365, 0.4157, 0.4297], ["O", 0.6384, 0.4129, 0.7543], ["Ge", 0.6134, 0.1565, 0.9362], ["Ge", 0.2636, 0.3403, 0.9357], ["Ge", 0.9674, 0.7623, 0.825], ["O", 0.2256, 0.1591, 0.7385], ["O", 0.9449, 0.0695, 0.9278], ["Ge", 0.1876, 0.0222, 0.7541], ["Ge", 0.9233, 0.958, 0.7573], ["O", 0.315, 0.2711, 0.552], ["O", 0.2754, 0.2415, 0.4724], ["Ge", 0.1448, 0.5755, 0.9277], ["O", 0.5992, 0.0455, 0.9728], ["Ge", 0.2309, 0.268, 0.592], ["O", 0.8387, 0.985, 0.5095], ["Ge", 0.268, 0.5128, 0.6325], ["Ge", 0.4865, 0.9665, 0.9424], ["O", 0.8769, 0.2117, 0.5462], ["O", 0.3629, 0.0624, 0.8514], ["O", 0.4501, 0.0389, 0.595], ["Ge", 0.1317, 0.7576, 0.5098], ["Ge", 0.9858, 0.3774, 0.9328], ["Ge", 0.8623, 0.6818, 0.5924], ["O", 0.1569, 0.103, 0.8955], ["O", 0.927, 0.2979, 0.8974], ["O", 0.7665, 0.046, 0.5848], ["O", 0.5379, 0.8368, 0.9238], ["O", 0.1146, 0.61, 0.5142], ["O", 0.8884, 0.5495, 0.4835], ["Ge", 0.3867, 0.0788, 0.6372], ["O", 0.4201, 0.3893, 0.8537], ["O", 0.5419, 0.2734, 0.9506], ["Ge", 0.7957, 0.091, 0.54], ["Ge", 0.3482, 0.2247, 0.7552], ["O", 0.9503, 0.8417, 0.7848], ["Ge", 0.584, 0.652, 0.4699], ["O", 0.7809, 0.8791, 0.9134], ["O", 0.2393, 0.5253, 0.8223], ["Ge", 0.5017, 0.5591, 0.6689], ["O", 0.2837, 0.4612, 0.5024], ["Ge", 0.7157, 0.2159, 0.8359], ["Ge", 0.1933, 0.6515, 0.7996], ["Ge", 0.557, 0.4118, 0.8686], ["Ge", 0.6562, 0.8263, 0.8938], ["O", 0.1286, 0.0895, 0.9773], ["Ge", 0.8616, 0.1661, 0.9038], ["O", 0.7908, 0.5686, 0.796], ["O", 0.4871, 0.3451, 0.5091], ["O", 0.7176, 0.9104, 0.6478], ["O", 0.4409, 0.108, 0.7537], ["O", 0.602, 0.5012, 0.4552], ["O", 0.4854, 0.9189, 0.7085], ["O", 0.4429, 0.9048, 0.5255], ["Ge", 0.2092, 0.6577, 0.7052], ["Ge", 0.3466, 0.8825, 0.6958], ["Ge", 0.5729, 0.8562, 0.8125], ["O", 0.8884, 0.8874, 0.4361], ["O", 0.329, 0.3604, 0.9798], ["Ge", 0.7798, 0.5588, 0.5175], ["O", 0.4414, 0.6471, 0.4579], ["O", 0.0648, 0.207, 0.4994], ["O", 0.7156, 0.4232, 0.5201], ["O", 0.8654, 0.357, 0.433], ["Ge", 0.7304, 0.91, 0.5992], ["O", 0.6532, 0.7497, 0.4439], ["O", 0.9498, 0.878, 0.6557], ["O", 0.6316, 0.2815, 0.8707], ["O", 0.8281, 0.923, 0.7215], ["O", 0.1793, 0.6859, 0.8993], ["O", 0.9536, 0.713, 0.9466], ["O", 0.0446, 0.0084, 0.4665], ["O", 0.6489, 0.9138, 0.776], ["O", 0.4637, 0.1032, 0.4813], ["O", 0.3124, 0.9674, 0.6575], ["O", 0.2547, 0.4782, 0.919], ["O", 0.4146, 0.4911, 0.6372], ["Ge", 0.3041, 0.9234, 0.8289], ["O", 0.3258, 0.7375, 0.6883], ["O", 0.6445, 0.5064, 0.6712], ["O", 0.6642, 0.1303, 0.5213], ["Ge", 0.4943, 0.444, 0.7445], ["O", 0.0776, 0.7196, 0.6943], ["O", 0.4047, 0.9119, 0.4451], ["Ge", 0.0878, 0.0404, 0.9326], ["O", 0.242, 0.7771, 0.8176], ["O", 0.6443, 0.4934, 0.8367], ["O", 0.1167, 0.3085, 0.9476], ["Ge", 0.0205, 0.5041, 0.5017], ["O", 0.3054, 0.297, 0.7953], ["O", 0.4213, 0.3252, 0.728], ["O", 0.0972, 0.2152, 0.5789], ["O", 0.2149, 0.6234, 0.7519], ["O", 0.7053, 0.7135, 0.9601], ["Ge", 0.6109, 0.3887, 0.4881], ["O", 0.2492, 0.0332, 0.5019], ["O", 0.4831, 0.1303, 0.6705], ["O", 0.3818, 0.8045, 0.5947], ["O", 0.9213, 0.3585, 0.9765], ["O", 0.2017, 0.396, 0.6133], ["Ge", 0.2359, 0.4943, 0.4576], ["O", 0.758, 0.1793, 0.938]]}, "structure_after_r2scan": {"lattice_angstrom": [[11.81, 0.0, 0.0], [0.0, 11.81, 0.0], [0.0, 0.0, 36.053]], "sites_fractional": [["In", 0.0229, 0.0061, 0.4044], ["In", 0.2603, 0.2592, 0.4079], ["In", 0.9739, 0.4601, 0.4085], ["In", 0.3083, 0.7514, 0.4256], ["In", 0.4976, 0.0138, 0.4132], ["In", 0.7577, 0.2447, 0.4101], ["In", 0.4905, 0.4929, 0.4038], ["In", 0.765, 0.7718, 0.4053], ["P", 0.1265, 0.3767, 0.3669], ["P", 0.3802, 0.1306, 0.3681], ["P", 0.147, 0.8616, 0.3738], ["P", 0.3829, 0.6393, 0.3686], ["P", 0.6276, 0.3698, 0.369], ["P", 0.8833, 0.1235, 0.3677], ["P", 0.6231, 0.8906, 0.3696], ["P", 0.884, 0.6256, 0.3712], ["In", 0.0026, 0.2509, 0.3268], ["In", 0.2487, 0.9976, 0.3294], ["In", 0.0104, 0.7546, 0.33], ["In", 0.2528, 0.508, 0.3288], ["In", 0.5027, 0.2519, 0.3264], ["In", 0.7533, 0.0047, 0.3275], ["In", 0.5088, 0.7581, 0.3277], ["In", 0.7526, 0.5046, 0.329], ["P", 0.125, 0.125, 0.2866], ["P", 0.375, 0.375, 0.2866], ["P", 0.125, 0.625, 0.2866], ["P", 0.375, 0.875, 0.2866], ["P", 0.625, 0.125, 0.2866], ["P", 0.875, 0.375, 0.2866], ["P", 0.625, 0.625, 0.2866], ["P", 0.875, 0.875, 0.2866], ["In", 0.0, 0.0, 0.2457], ["In", 0.25, 0.25, 0.2457], ["In", 0.0, 0.5, 0.2457], ["In", 0.25, 0.75, 0.2457], ["In", 0.5, 0.0, 0.2457], ["In", 0.75, 0.25, 0.2457], ["In", 0.5, 0.5, 0.2457], ["In", 0.75, 0.75, 0.2457], ["P", 0.125, 0.375, 0.2047], ["P", 0.375, 0.125, 0.2047], ["P", 0.125, 0.875, 0.2047], ["P", 0.375, 0.625, 0.2047], ["P", 0.625, 0.375, 0.2047], ["P", 0.875, 0.125, 0.2047], ["P", 0.625, 0.875, 0.2047], ["P", 0.875, 0.625, 0.2047], ["In", 0.0, 0.25, 0.1638], ["In", 0.25, 0.0, 0.1638], ["In", 0.0, 0.75, 0.1638], ["In", 0.25, 0.5, 0.1638], ["In", 0.5, 0.25, 0.1638], ["In", 0.75, 0.0, 0.1638], ["In", 0.5, 0.75, 0.1638], ["In", 0.75, 0.5, 0.1638], ["P", 0.125, 0.125, 0.1228], ["P", 0.375, 0.375, 0.1228], ["P", 0.125, 0.625, 0.1228], ["P", 0.375, 0.875, 0.1228], ["P", 0.625, 0.125, 0.1228], ["P", 0.875, 0.375, 0.1228], ["P", 0.625, 0.625, 0.1228], ["P", 0.875, 0.875, 0.1228], ["In", 0.9982, 0.9985, 0.08], ["In", 0.2492, 0.2503, 0.0834], ["In", 0.9951, 0.5023, 0.0823], ["In", 0.2483, 0.7513, 0.0819], ["In", 0.4962, 0.0019, 0.0812], ["In", 0.7447, 0.2546, 0.0813], ["In", 0.4993, 0.5044, 0.0818], ["In", 0.7539, 0.7444, 0.0809], ["P", 0.1235, 0.3757, 0.0439], ["P", 0.3677, 0.1286, 0.0399], ["P", 0.1244, 0.8695, 0.0374], ["P", 0.3801, 0.6365, 0.0415], ["P", 0.623, 0.3822, 0.0384], ["P", 0.8693, 0.1282, 0.0393], ["P", 0.6178, 0.866, 0.0437], ["P", 0.8761, 0.6184, 0.0373], ["In", 0.0187, 0.2382, 0.0026], ["In", 0.2552, 0.9935, 0.9977], ["In", 0.0044, 0.7441, 0.995], ["In", 0.2468, 0.513, 0.007], ["In", 0.4627, 0.2845, 0.003], ["In", 0.7339, 0.9979, 0.0048], ["In", 0.5118, 0.7519, 0.994], ["In", 0.77, 0.4787, 0.9942], ["Ge", 0.2166, 0.7625, 0.5955], ["O", 0.9951, 0.5049, 0.9139], ["O", 0.9999, 0.4062, 0.5354], ["O", 0.7633, 0.716, 0.6816], ["O", 0.4931, 0.6062, 0.9648], ["O", 0.5245, 0.694, 0.6545], ["Ge", 0.8039, 0.7865, 0.9482], ["O", 0.5908, 0.9004, 0.8545], ["Ge", 0.6705, 0.6406, 0.8324], ["O", 0.1371, 0.8196, 0.6315], ["O", 0.1457, 0.1338, 0.4256], ["O", 0.1854, 0.5381, 0.6778], ["O", 0.5896, 0.1356, 0.8084], ["O", 0.7879, 0.7275, 0.8426], ["O", 0.9762, 0.797, 0.5006], ["O", 0.5535, 0.7073, 0.8123], ["O", 0.9786, 0.8379, 0.8623], ["O", 0.7428, 0.3187, 0.8094], ["O", 0.6376, 0.29, 0.4636], ["O", 0.6258, 0.6707, 0.8861], ["O", 0.5055, 0.4881, 0.9077], ["O", 0.2193, 0.8938, 0.8746], ["O", 0.0843, 0.4467, 0.4597], ["Ge", 0.0997, 0.8218, 0.8893], ["Ge", 0.1471, 0.1256, 0.4745], ["Ge", 0.6698, 0.4373, 0.7937], ["O", 0.0784, 0.8897, 0.9334], ["Ge", 0.4392, 0.9118, 0.573], ["O", 0.2572, 0.1852, 0.6259], ["Ge", 0.6663, 0.6411, 0.6547], ["Ge", 0.6468, 0.0521, 0.7727], ["Ge", 0.9936, 0.2583, 0.5384], ["O", 0.1972, 0.918, 0.7287], ["O", 0.7924, 0.06, 0.7802], ["Ge", 0.9236, 0.9183, 0.479], ["O", 0.5155, 0.0669, 0.9073], ["O", 0.8464, 0.8776, 0.9843], ["Ge", 0.3199, 0.9271, 0.4891], ["O", 0.2211, 0.8104, 0.4837], ["O", 0.0021, 0.6436, 0.8111], ["O", 0.3977, 0.5062, 0.7859], ["O", 0.8139, 0.8271, 0.5826], ["O", 0.3849, 0.8798, 0.8072], ["O", 0.4055, 0.898, 0.9844], ["O", 0.1713, 0.0171, 0.8004], ["Ge", 0.601, 0.5807, 0.9326], ["O", 0.6773, 0.0959, 0.4334], ["Ge", 0.4691, 0.0743, 0.7152], ["Ge", 0.6046, 0.1441, 0.4731], ["Ge", 0.7893, 0.863, 0.6778], ["Ge", 0.0126, 0.7679, 0.6505], ["O", 0.5801, 0.8695, 0.5771], ["Ge", 0.3235, 0.3244, 0.5093], ["O", 0.9555, 0.6665, 0.6198], ["O", 0.1322, 0.6099, 0.9734], ["O", 0.1459, 0.8094, 0.5559], ["Ge", 0.3014, 0.4359, 0.8144], ["O", 0.9963, 0.0287, 0.7426], ["Ge", 0.2793, 0.0997, 0.8944], ["O", 0.4305, 0.5591, 0.7142], ["O", 0.2196, 0.6164, 0.5997], ["O", 0.1968, 0.6241, 0.4381], ["O", 0.3097, 0.243, 0.9075], ["O", 0.609, 0.0986, 0.7282], ["O", 0.7148, 0.6248, 0.6096], ["O", 0.6692, 0.6756, 0.503], ["O", 0.8576, 0.6082, 0.5508], ["O", 0.319, 0.0266, 0.9373], ["O", 0.7161, 0.4914, 0.941], ["O", 0.777, 0.1311, 0.8604], ["O", 0.3303, 0.4198, 0.4267], ["O", 0.5848, 0.4009, 0.7561], ["Ge", 0.5897, 0.1606, 0.9361], ["Ge", 0.2455, 0.342, 0.9355], ["Ge", 0.9225, 0.7606, 0.8247], ["O", 0.1756, 0.1672, 0.7371], ["O", 0.9157, 0.064, 0.9263], ["Ge", 0.1398, 0.0307, 0.7537], ["Ge", 0.8774, 0.9592, 0.7581], ["O", 0.2836, 0.2786, 0.5529], ["O", 0.2594, 0.2456, 0.4732], ["Ge", 0.1217, 0.5742, 0.9257], ["O", 0.5821, 0.0494, 0.9724], ["Ge", 0.1985, 0.2708, 0.5922], ["O", 0.8339, 0.984, 0.5104], ["Ge", 0.24, 0.5129, 0.6335], ["Ge", 0.4637, 0.9707, 0.9442], ["O", 0.8526, 0.2174, 0.5418], ["O", 0.3276, 0.0585, 0.8516], ["O", 0.4243, 0.0423, 0.5958], ["Ge", 0.1133, 0.7561, 0.5124], ["Ge", 0.9683, 0.3728, 0.9317], ["Ge", 0.8371, 0.6842, 0.5914], ["O", 0.1293, 0.1035, 0.8973], ["O", 0.9116, 0.2919, 0.8962], ["O", 0.7489, 0.0494, 0.5833], ["O", 0.5128, 0.8394, 0.9261], ["O", 0.1039, 0.6094, 0.5151], ["O", 0.8801, 0.5479, 0.4817], ["Ge", 0.355, 0.0814, 0.637], ["O", 0.3808, 0.385, 0.8516], ["O", 0.52, 0.2783, 0.9505], ["Ge", 0.7776, 0.0915, 0.538], ["Ge", 0.2951, 0.2358, 0.7547], ["O", 0.9098, 0.8427, 0.7848], ["Ge", 0.5647, 0.6591, 0.4678], ["O", 0.7521, 0.8717, 0.9113], ["O", 0.1998, 0.5367, 0.8249], ["Ge", 0.4759, 0.5577, 0.6684], ["O", 0.2843, 0.466, 0.5007], ["Ge", 0.6771, 0.2142, 0.8371], ["Ge", 0.1479, 0.6558, 0.7997], ["Ge", 0.5148, 0.4079, 0.8693], ["Ge", 0.6235, 0.823, 0.8937], ["O", 0.1015, 0.0868, 0.9778], ["Ge", 0.8372, 0.1657, 0.9029], ["O", 0.7394, 0.5662, 0.7938], ["O", 0.472, 0.3259, 0.5141], ["O", 0.6891, 0.9175, 0.6464], ["O", 0.3927, 0.123, 0.7544], ["O", 0.543, 0.5043, 0.4624], ["O", 0.4385, 0.9287, 0.7119], ["O", 0.4176, 0.9118, 0.5249], ["Ge", 0.1752, 0.6583, 0.7064], ["Ge", 0.3034, 0.8895, 0.6966], ["Ge", 0.5261, 0.8533, 0.8136], ["O", 0.868, 0.884, 0.4355], ["O", 0.3126, 0.3661, 0.9787], ["Ge", 0.7693, 0.5712, 0.5142], ["O", 0.4288, 0.7052, 0.4694], ["O", 0.0434, 0.2028, 0.4974], ["O", 0.6886, 0.4479, 0.5226], ["O", 0.8679, 0.3529, 0.4327], ["Ge", 0.7046, 0.9162, 0.5979], ["O", 0.6306, 0.6795, 0.4259], ["O", 0.9216, 0.882, 0.6571], ["O", 0.5927, 0.2799, 0.8716], ["O", 0.7866, 0.9218, 0.7213], ["O", 0.1451, 0.6835, 0.8954], ["O", 0.9272, 0.7075, 0.9445], ["O", 0.0361, 0.0034, 0.4639], ["O", 0.6004, 0.913, 0.7768], ["O", 0.4698, 0.0974, 0.4643], ["O", 0.2807, 0.9681, 0.6561], ["O", 0.2319, 0.4772, 0.9164], ["O", 0.3862, 0.4876, 0.638], ["Ge", 0.2592, 0.9284, 0.8281], ["O", 0.29, 0.743, 0.6911], ["O", 0.6186, 0.5059, 0.6695], ["O", 0.6454, 0.1207, 0.5188], ["Ge", 0.4464, 0.4481, 0.7449], ["O", 0.0426, 0.7162, 0.6949], ["O", 0.3632, 0.916, 0.442], ["Ge", 0.059, 0.038, 0.9336], ["O", 0.1817, 0.7914, 0.8124], ["O", 0.5996, 0.4895, 0.8365], ["O", 0.0994, 0.3086, 0.9478], ["Ge", 0.0124, 0.5036, 0.4997], ["O", 0.2521, 0.3088, 0.7946], ["O", 0.364, 0.3378, 0.7268], ["O", 0.0674, 0.2161, 0.578], ["O", 0.1759, 0.6188, 0.7527], ["O", 0.6808, 0.7094, 0.9603], ["Ge", 0.5849, 0.3947, 0.493], ["O", 0.2334, 0.0394, 0.5024], ["O", 0.4443, 0.1371, 0.6717], ["O", 0.3557, 0.8098, 0.5948], ["O", 0.9016, 0.3599, 0.9751], ["O", 0.1706, 0.398, 0.6144], ["Ge", 0.2335, 0.496, 0.4559], ["O", 0.7341, 0.187, 0.9365]]}, "definitions": "The barrier for holes is the channel's valence edge less the insulator's, and that for electrons is the insulator's conduction edge less the channel's. By our own rule, the glass's valence edge passes over one filled level for every 20 anions, which in oxides usually puts it 0.2 to 0.7 eV under the highest, and with nitrogen can put it further. Its conduction edge passes over up to as many empty levels that are spread over fewer than ten atoms.", "run_times": ["r²SCAN and HSE06 on the channel's crystal in our DFT code (8 atoms): 28 s on 16 vCPUs (AMD EPYC).", "melt, quench and vibrations of the glass with PET-MAD, 6 runs (114 atoms): 2,234 to 2,953 s each on 4 vCPUs (AMD EPYC).", "r²SCAN relaxation of the glass in our DFT code, 6 runs (114 atoms): 148 to 634 s each on 16 vCPUs (AMD EPYC, Intel Xeon).", "levels of the glass in our DFT code, once with HSE06 and twice with dielectric-dependent PBE0, 6 runs (114 atoms): 408 to 4,064 s each on 16 vCPUs (AMD EPYC, Intel Xeon).", "melt and quench of the insulator on the channel with PET-MAD, 10 runs (259 atoms): 1,018 to 1,522 s each on 16 vCPUs (AMD EPYC, Intel Xeon).", "r²SCAN relaxation of the stack in our DFT code, 10 runs (259 atoms): 224 to 1,243 s each on 16 vCPUs (AMD EPYC, Intel Xeon)."]}